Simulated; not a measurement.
{"formula": "K2Mn3V2O8(CO3)", "space_group": "P6_3/m", "property": "refractive index and optical absorption", "method": {"name": "r²SCAN+U by independent particles, moved to HSE06's gap, without excitons, local fields, phonons or spin–orbit coupling", "program": "dft", "known_error": "We have no test on magnets, and in our tests on 54 other crystals with direct gaps over 1.2 eV, it missed the refractive index measured below the gap by 3% on average."}, "notes": ["In a magnet one shift for all transitions is crude, and those within an ion's own shell, which colour many such crystals, are missing.", "The onsets share the error of HSE06's gap. In our tests on 44 magnetic insulators of 3d metals, HSE06 missed the measured gap, mostly an edge of absorption, by 0.7 eV on average, and was usually too wide.", "The remaining notes are on the crystal's structure and ground state.", "In our tests on oxides of divalent Mn or Ni, the gap in r²SCAN with a U was mostly too narrow, by up to 1.8 eV.", "r²SCAN+U can choose the wrong magnetic order, or give one to a crystal that really has none."], "caution": "The crystal's structure or ground state is in some doubt; see the notes after the results.", "values": {"refractive_index_at_long_wavelengths": 1.94, "electronic_permittivity": 3.75, "refractive_index_at_589_nm": 2.01, "refractive_index_at_589_nm_by_polarisation": {"across c": 2.01, "along c": 2.02}, "birefringence_at_long_wavelengths": 0.009, "birefringence_at_589_nm": 0.006, "abbe_number": 15, "onset_of_direct_absorption_at_1_per_μm_eV": 3.35, "onset_above_band_gap_eV": 0.01, "onset_of_direct_absorption_at_10_per_μm_eV": 3.74, "direct_absorption_at_589_nm_per_μm": 0, "efficiency_of_an_ideal_solar_cell_0.5_μm_thick_by_direct_absorption_percent": 2.0}, "structure": {"cell": {"a": 5.187, "c": 22.362}, "sites": [["K", "4f", "1/3", "2/3", 0.6583], ["Mn", "2a", 0, 0, 0.25], ["Mn", "4f", "1/3", "2/3", 0.004], ["V", "4e", 0, 0, 0.08], ["C", "2c", "1/3", "2/3", 0.25], ["O", "4e", 0, 0, 0.1556], ["O", "6h", 0.0667, 0.4427, 0.25], ["O", "12i", 0.0101, 0.6893, 0.5548]], "relaxed_in": "r²SCAN+U (U = 1.7 eV on Mn and 1 eV on V)", "starting_structure": "a measured one from the Crystallography Open Database"}, "ground_state": {"method": "r²SCAN+U", "program": "dft", "energy_above_hull_meV_per_atom": 0, "magnetic_order": "antiferromagnetic", "kind_of_order_is_decided_in_this_method": false}, "notes_on_the_results": {"notes": ["Every transition is moved up by 0.99 eV, which makes the least direct gap 3.35 eV, as in HSE06. That is also its band gap, to within 0.02 eV.", "The transition across r²SCAN+U's least direct gap, at H, is weak: its Kane energy 2|p|²/m is 0.22 eV, as a mean over polarisations (0.32 across c and 0.00 along c). That is summed over the 2 transitions within about 0.03 eV of the lowest. The first transition at that point whose mean Kane energy is 1 eV or more lies 1.73 eV higher.", "Some polarisation reaches 1 per μm at 3.35 eV, and at 3.54 eV all of them do, a spread of 0.19 eV. By axis, it is first reached at 3.35 eV across c and 3.54 eV along c.", "Up to 10 eV, the mean ε₂, smoothed by 0.1 eV, has peaks of 3.0 at 4.0 eV, 4.1 at 5.2 eV, 2.9 at 6.7 eV and 4.1 at 8.5 eV.", "The remaining notes are on the crystal's structure and ground state.", "The magnetic order is undecided, since the lowest states are too close to rank with confidence.", "The gap depends on the order: in r²SCAN+U and on the same k-points, another state, with a net moment of 5.0 μB per formula unit, has a gap that is 0.06 eV narrower."]}, "run_times": {"this_property": ["HSE06 single point with band energies (38 atoms, 16 k-points, bands at 4 k-points, spin-polarised): 73 s on 32 vCPUs (AMD EPYC).", "r²SCAN+U single point with independent-particle optics (38 atoms, 96 k-points, 321 bands, k·p interpolation between the k-points, spin-polarised): 2.8 min on 16 vCPUs (AMD EPYC).", "r²SCAN+U single point with independent-particle optics (38 atoms, 96 k-points, 1 k-point for the optics, 104 empty bands, spin-polarised): 2.0 min on 16 vCPUs (AMD EPYC).", "Together these used 1.9 vCPU-hours."]}}